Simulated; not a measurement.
{"fragment": "Cl", "formula": "Cl", "covered_by": "O*, 12 in the cell, or 10.2 a nm²", "face": "CoSi(100)", "about": "Part of a network of reactions for the thermal atomic layer deposition of CoSi on itself. The slab was cut from the crystal at rev-vdW-DF2's lattice (a = 4.419 Å), and is 7.5 Å thick, with its lowest 50% of atoms held and Co and Si outermost. In rev-vdW-DF2 it had the lowest surface energy, by only 1 to 3%, of 29 endings of 6 low-index faces that aren't polar, each in its smallest cell, at chemical potentials midway between those of the film's equilibria with its two neighbouring solids. In rev-vdW-DF2's tests of this slab with Cl, CO and an adatom, a finer k-mesh than the energies' moved an energy of adsorption by up to 0.008 eV (0.5%), a wider cell (where the site was the same) by 0.005 eV (0.3%), and more held layers by 0.01 eV (0.7%), where the percentages are of those energies' mean size. The clean slab has no moment in rev-vdW-DF2, but r²SCAN+rVV10 has a magnetic state that is 20 meV an atom lower, which isn't used.", "method": "Plane-wave PAW DFT in our DFT code. rev-vdW-DF2 made the structures and vibrations, from starts that learned potentials proposed, and r²SCAN+rVV10, optB88-vdW and RPBE are single points on those structures. optB88-vdW is close kin to rev-vdW-DF2, so their agreement shows little. RPBE has no dispersion, so it binds large fragments too weakly, to the slab and to each other. A star marks what is adsorbed. Energies are electronic, with no zero-point energy unless they say so. PET-MAD ran with D3 dispersion. The slab is Co48Si48, with its lowest 48 atoms held, in a cell of 1.17 nm² by 25 Å, with a dipole correction. Its k-mesh is 2×2 shifted for structures and 3×3 for energies, which are extrapolated from a Gaussian smearing of 0.2 eV. Each energy had a search for lower electronic states. rev-vdW-DF2's also tested for a magnet, and the other methods have spin only where it found one. In a bond or a structure the slab's atoms are marked (s) and the layer's (l), and z is from the slab's highest atom under the layer alone. Atoms count as bonded within 1.22 times the sum of their covalent radii plus 0.1 Å, and hollows of different stacking aren't told apart. Wavenumbers are with the slab held still, so by the reduced mass the stretch of a bond to one of its atoms is too low, by up to about half where that atom is much the lighter. The layer is held still too, so the stretch of a heavy atom's bond to one of its light atoms can be several times too low. The layer's copies are spectators, and whatever the equation names is added to them. Every structure has that same count, which stay whole on the slab but are arranged anew, and its energy is taken against the layer alone, as its own search arranged it, which needn't be the lowest way. What is added can squeeze the spectators into the rest of a small cell, which can cost more than on a wide face at this coverage. Only a metal atom that is added, bare or in a complex, may bond to spectators, and not if one of its ligands is their like. Any other bond to one counts as another species, and so as another step. Whether such a layer would form, or last at a process's temperature, isn't tested here.", "the_layer_alone_in_rev-vdW-DF2": {"copies_by_their_bonds": {"O to 1 Co and 2 Si": 6, "O to 2 Co and 1 Si": 4, "O to 2 Si": 1, "O to 1 Co and 1 Si": 1}, "copies_under_a_slab_atom": 1, "it_rebuilds_the_face": "It moves atoms of the slab by up to about 1.8 Å."}, "known_errors": ["Against 9 binding energies of H, O and small molecules on Ru, Rh and Ir, derived from measurements, the mean absolute error was 0.33 eV (29% of the mean size) in rev-vdW-DF2, 0.49 (43%) in r²SCAN+rVV10, 0.33 (29%) in optB88-vdW and 0.29 (25%) in RPBE. In rev-vdW-DF2, all of them were too strong. RPBE's error is mostly that of NH₃ and two alkanes, which it binds too weakly or not at all. In rev-vdW-DF2, 7 differences between them of over 0.2 eV (0.61 on average) were 25% off, and 100% had the right sign. So rev-vdW-DF2 missed our pass mark (0.2 eV and 25%, with differences under 50% off and 85% right in sign). Trends between faces are barely tested. No measured case had a halogen, a precursor or a large ligand, or was on Mo or a compound.", "That check is of clean faces. Among spectators only two values were checked, water's binding among O on Ru and CO's barrier to burning among O on Rh (with 0.44 of a layer, against the measured 0.5), and the mean absolute error was 0.18 eV (20% of the mean size) in rev-vdW-DF2, 0.33 (37%) in r²SCAN+rVV10, 0.18 (21%) in optB88-vdW and 0.27 (30%) in RPBE. These are too few for a pass.", "A lower arrangement may exist. A fragment that is no step's reactant has seldom had such a start.", "Of 161 random states and tops on covered faces, a search twice as long from another seed found one lower by over 0.1 eV for 29 (18%), by 1.12 eV at most, and only a higher one for 25. It found one for 1 of the 2 that had none.", "In 14 random cases with no spin in the narrower cells, VASP's r²SCAN+rVV10 gave the saddles' heights over their two ends within 0.008 eV of this program's on average (1.0% of their mean size), and 0.04 eV at worst."], "search": "The learned potential PET-MAD relaxed 56 starts, and then 32 changes to the lowest. Another learned potential relaxed the lowest again. DFT relaxed 4 of the proposed structures. The given state is from one that was taken from the path of a step.", "reaction": "Cl(g) → Cl*", "its_energy_eV": {"covered": {"rev-vdW-DF2": -3.28, "r²SCAN+rVV10": -3.4, "optB88-vdW": -3.31, "RPBE": -2.87, "range": "0.53 eV, 16% of their mean size (0.12 eV without RPBE)", "signs": "agree"}, "clean": {"rev-vdW-DF2": -3.45, "r²SCAN+rVV10": -3.55, "optB88-vdW": -3.41, "RPBE": -3.01}}, "rise_from_the_clean_face_eV": {"rev-vdW-DF2": 0.17, "optB88-vdW": 0.1, "RPBE": 0.14, "range": "0.07 eV, 51% of their mean size (0.07 eV without RPBE)", "signs": "agree"}, "in_rev-vdW-DF2": {"bonded": "Cl to 1 Si", "bonded_on_the_clean_face": "Cl to 1 Co and 1 Si", "bonds_to_the_slab_Å": {"Cl1–Si(s)": [2.08]}, "bader_charge_e": -0.68, "work_function_eV": {"the_layer_alone": 5.95, "with_it": 6.06}, "moment_of_the_cell_μB": {"the_layer_alone": 4.99, "with_it": 4.19}, "sum_of_the_atoms_moments_without_their_signs_μB": {"about": "Some moments are opposed, so a change in the cell's moment may be one of their order.", "the_layer_alone": 6.1, "with_it": 6.9}, "to_the_nearest_spectators_Å": ["Cl1–O(l) 2.94", "Cl1–O(l) 3.59", "Cl1–O(l) 4.09"], "structure_Å": "Cl1 0.00 0.00 0.60; Si(s) 0.42 0.22 -1.43; O(l) -2.39 1.13 -0.70; O(l) 3.44 -1.02 0.55; O(l) 0.86 3.72 -0.88"}, "notes_on_the_results": {"doubts": ["Cl*, with the layer, moves an atom of the slab by about 2.34 Å, so it doesn't simply lie on the face as that was cut.", "Cl* has a moment, but r²SCAN+rVV10 would make the whole slab a magnet. So that method ran without spin, and its energy includes rev-vdW-DF2's change with spin, of -0.17 eV.", "The layer alone has a moment, but r²SCAN+rVV10 would make the whole slab a magnet. So that method ran without spin, and its energy includes rev-vdW-DF2's change with spin, of -0.13 eV."]}, "run_times": ["a search for a fragment's layers with the learned potential PET-MAD (124 atoms): 7,190 s on 16 vCPUs (AMD EPYC).", "anneals by molecular dynamics, and relaxations with a learned potential, and not DFT (108 atoms): 140 s on one shared H100.", "relaxations with a learned potential, and not DFT, 2 runs (108 to 109 atoms): 2 to 3 s each on one shared H100.", "rev-vdW-DF2 relaxation of a slab in our DFT code, 11 runs (108 to 109 atoms): 75 to 798 s each on 16 vCPUs (AMD EPYC, Intel Xeon).", "rev-vdW-DF2 single point on a slab in our DFT code, with a search for lower electronic states, 7 runs (108 to 109 atoms): 49 to 2,554 s each on 16 vCPUs (AMD EPYC, Intel Xeon).", "a search for a fragment's poses with the learned potential PET-MAD (97 atoms): 96 s on 16 vCPUs (AMD EPYC).", "a search for a fragment's poses among spectators with the learned potential PET-MAD (109 atoms): 325 s on 16 vCPUs (Intel Xeon).", "rev-vdW-DF2 single point on a slab in our DFT code, with a search for lower electronic states, 3 runs (108 to 109 atoms): 418 to 1,143 s each on 32 vCPUs (AMD EPYC, Intel Xeon).", "r²SCAN+rVV10 single point on a slab in our DFT code, with a search for lower electronic states, 3 runs (108 to 109 atoms): 182 to 326 s each on 16 vCPUs (AMD EPYC, Intel Xeon).", "optB88-vdW single point on a slab in our DFT code, with a search for lower electronic states, 3 runs (108 to 109 atoms): 384 to 1,132 s each on 32 vCPUs (AMD EPYC, Intel Xeon).", "RPBE single point on a slab in our DFT code, with a search for lower electronic states, 3 runs (108 to 109 atoms): 442 to 856 s each on 32 vCPUs (AMD EPYC, Intel Xeon).", "rev-vdW-DF2 force constants of an adsorbate by finite differences in our DFT code (109 atoms): 1,287 s on 16 vCPUs (Intel Xeon)."]}